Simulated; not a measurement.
{"formula": "CoRuS4", "space_group": "P2_1/c", "property": "Bader charges", "method": {"name": "r²SCAN, with Bader's analysis of the density", "program": "our DFT code", "known_error": "In our tests on over 100 crystals, our DFT code's and VASP's mean charges of an element differed by 0.01 e in the median, and by about 0.3 e at most, in perchlorates, where our DFT code's match a calculation with all the electrons."}, "notes": ["A Bader charge is not an oxidation state: in a salt it's usually smaller, and in an alloy it also counts how the atoms share the space.", "Our own script averages the atoms' charges, and gives any maximum of the density on a bond between two like atoms of a non-metal or metalloid to those atoms.", "Electrons between the atoms, as in an electride, count as an atom's unless the density has a maximum there.", "The remaining notes are on the crystal's structure and ground state.", "Without a U, r²SCAN can turn an insulating sulfide or selenide with moments into a metal, as r²SCAN did GaV₄S₈ in our tests, though most such metals had no gap in HSE06 either.", "r²SCAN can give a metal moments that are too large, or that the real one lacks, and can choose the wrong order."], "values": {"mean_charges_e": {"Co": 0.75, "Ru": 0.69, "S": -0.36}, "mean_basin_volumes_Å3": {"Co": 9.9, "Ru": 13.7, "S": 16.5}}, "structure": {"cell": {"a": 6.531, "b": 4.563, "c": 6.607, "beta": 114.43}, "sites": [["Co", "2a", 0, 0, 0], ["Ru", "2d", 0.5, 0, 0.5], ["S", "4e", 0.189, 0.1888, 0.8154], ["S", "4e", 0.3046, 0.6959, 0.1954]], "relaxed_in": "r²SCAN", "starting_structure": "a calculated one from the Alexandria database"}, "ground_state": {"method": "r²SCAN", "program": "our DFT code", "energy_above_hull_meV_per_atom": 30, "magnetic_order": "ferromagnetic"}, "notes_on_the_results": {"notes": ["The remaining notes are on the crystal's structure and ground state.", "Another structure of this formula, one from the Materials Project in space group P2_1/c too but with its atoms arranged differently, lies 15 meV per atom below the crystal."]}, "run_times": {"this_property": ["Our DFT code, r²SCAN single point with Bader charges (12 atoms, 576 k-points, spin-polarised): 66 s on 16 vCPUs (AMD EPYC)."]}}